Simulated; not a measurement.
{"formula": "Sr2CaWO6", "space_group": "P2_1/c", "property": "relaxed structure and ground state", "method": {"name": "r²SCAN", "program": "dft", "spin_orbit_shift_from": {"band gap": "r²SCAN+SOC", "formation energy": "r²SCAN+SOC"}, "in_general": "The crystal is relaxed with density functional theory in a plane-wave PAW code, using r²SCAN, a meta-GGA functional, with spin. DFT starts from a learned potential's guess (PET-MAD or PET-OMat) where that lies near the starting structure, and from the starting structure too where the guess goes far. A few collinear magnetic orders are tried wherever a moment survives, and the relaxation keeps the starting symmetry unless such an order lowers it. All this is at 0 K, for perfectly ordered crystals, without zero-point energy, spin–orbit coupling, a Hubbard U or long-range dispersion forces."}, "structure": {"cell": {"a": 5.759, "b": 5.876, "c": 10.026, "beta": 125.22}, "sites": [["Sr", "4e", 0.2391, 0.0426, 0.7485], ["Ca", "2a", 0, 0, 0], ["W", "2d", 0.5, 0, 0.5], ["O", "4e", 0.1918, 0.1874, 0.4602], ["O", "4e", 0.2691, 0.7325, 0.4524], ["O", "4e", 0.3557, 0.0271, 0.2733]], "relaxed_in": "r²SCAN", "starting_structure": "a measured one from the Crystallography Open Database", "before_relaxation": {"space_group": "P2_1/c", "cell": {"a": 5.8, "b": 5.813, "c": 10.047, "beta": 125.23}, "sites": [["Sr", "4e", 0.2488, 0.0358, 0.7498], ["Ca", "2a", 0, 0, 0], ["W", "2d", 0.5, 0, 0.5], ["O", "4e", 0.181, 0.169, 0.458], ["O", "4e", 0.299, 0.717, 0.46], ["O", "4e", 0.355, 0.018, 0.276]]}}, "values": {"volume_Å3_per_atom": 13.86, "density_g_per_cm3": 5.93, "formation_energy_eV_per_atom": -3.058, "cohesive_energy_eV_per_atom": 6.13, "band_gap_eV": 3.59, "least_direct_gap_eV": 3.63, "formation_energy_with_spin_orbit_eV_per_atom": -3.053, "band_gap_with_spin_orbit_eV": 3.55, "magnetic_order": "none"}, "measured": ["Measured at 293 K: a = 5.800 Å, b = 5.813 Å, c = 10.047 Å and β = 125.23° (Madariaga et al., Acta Crystallographica B, 2010; COD 2104688). The relaxed volume is 0.2% larger. In the measured cell, the relaxed fractional coordinates put every atom within 0.17 Å of its measured place."], "notes_on_the_results": {"notes": ["Relaxed Sr₂CaWO₆: space group P2_1/c, 20 atoms in the primitive cell, 13.86 Å³ per atom, 5.93 g/cm³", "Neighbours: Sr has 8 O at 2.50 to 2.91 Å [2 more O at 3.33 to 3.40 Å]. Ca has 6 O (4 at 2.29 and 2 at 2.31 Å) [CaO₆ octahedron]. W has 6 O (2 at 1.92 and 4 at 1.93 Å) [WO₆ octahedron]. O1 has 1 W at 1.93 Å, 1 Ca at 2.29 Å and 3 Sr (1 at 2.52, 1 at 2.79 and 1 at 2.87 Å). O2 has 1 W at 1.93 Å, 1 Ca at 2.31 Å and 3 Sr (1 at 2.53, 1 at 2.75 and 1 at 2.91 Å). O3 has 1 W at 1.92 Å, 1 Ca at 2.29 Å and 2 Sr at 2.50 and 2.59 Å. The shortest Sr–Ca distance is 3.37 Å and Sr–W 3.39 Å.", "DFT ends in this structure both from the starting structure and from a learned potential's guess.", "Formation energy: −3.058 eV per atom, from fcc Sr (space group Fm-3m, ferromagnetic in r²SCAN, unlike the real metal; the moments lower it by about 8 meV per atom), fcc Ca (space group Fm-3m), bcc W (space group Im-3m) and O₂ molecules.", "Magnetism: no moments survive from a start with parallel spins.", "Band gap (r²SCAN): 3.59 eV, indirect, from a point near k = (0.02, 0.37, 0.22) to Γ. The least direct gap is 3.63 eV, at Γ. Here k is in the reciprocal axes of the conventional cell.", "Band gap in r²SCAN, with spin–orbit coupling: 3.55 eV, against 3.59 eV without it. With it the least direct gap is 3.58 eV.", "In r²SCAN the coupling raises the formation energy by 0.005 eV per atom, to −3.053."]}, "run_times": {"this_calculation": ["r²SCAN single point, 4 runs (20 atoms): from 11 s (24 k-points) to 31 s (150 k-points) on 4 vCPUs, summing to 67 s.", "r²SCAN relaxation, 2 runs (20 atoms, 4 steps): 9 s (24 k-points) and 16 s (36 k-points) on 4 vCPUs.", "r²SCAN single point with band energies, 2 runs (20 atoms, 36 k-points): 33 s (bands at 62 k-points) and 34 s (bands at 97 k-points) on 4 vCPUs (Intel Xeon 6975P-C).", "r²SCAN+SOC single point with band energies (20 atoms, 24 k-points, bands at 12 k-points): 23 s on 4 vCPUs (Intel Xeon 6975P-C).", "Together these used 12 vCPU-minutes."]}}